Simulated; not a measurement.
{"material": "amorphous Ti₀.₇Hf₀.₃O₂ on Si", "family": "amorphous insulators on silicon, germanium and other cubic channels", "design": {"channel": "Si", "host": "Ti", "guest": "Hf", "share": 0.3, "nitrogen": 0}, "what": "one cell of amorphous Ti₀.₇Hf₀.₃O₂", "formula": "Hf10Ti24O68", "method": "Quenched from the melt with the learned potential PET-MAD, which also gave the vibrations, and relaxed with its cell in r²SCAN (our DFT code). The gap with vibrations is from one snapshot, so its difference from the gap at rest is noisy. A gap is at Γ. It passes over one filled level for every 20 anions, and up to as many empty ones that are spread over fewer than ten atoms. The number of empty levels that are passed over is 0 in r²SCAN, 0 in HSE06, and in dielectric-dependent PBE0 0 at rest and 2 in the snapshot. So those four gaps may not all end on the same level. With no empty level passed over in each, and the same filled ones, the gaps would be 3.46, 4.68, 5.14 and 4.85 eV. Our DFT code is version 0.2.0, and VASP is version 6.6.1, in our patched build r10. PET-MAD gives forces in two ways, as the gradient of its energy and by a quicker direct prediction, which needn't agree with it. This cell was quenched with the gradient, and the glasses in the method's own check against measurements with the direct forces. The optical permittivity is from r²SCAN in VASP.", "check_against_measurements": {"summary": "This method failed its check, against internal photoemission from one group on 12 channels and photoemission from seven groups on silicon. Between channels, a change in the insulator's conduction edge over the channel's valence edge was 0.68 eV off (root mean square), where 0.5 was allowed and predicting no change gives 0.70. A change of insulator was 0.69 eV off for electrons, against 0.64, and 0.87 for holes, against 0.92. Without silica, both were about twice as far off as predicting no change. Against internal photoemission, the conduction edges of insulators other than silica lay 0.5 eV too low on silicon, on average, and 0.5 eV too high on germanium. Barriers for holes were 0.7 eV too high on average, and Al₂O₃'s and HfO₂'s on silicon 0.9 to 2.3 eV too high. Nine of the alloy channels weren't compared, SiGe among them. The channel's gap, which the barrier for electrons subtracts, is unchecked, as are the density, the permittivity and the bonds.", "properties": {}}, "caveats": ["By our own rule, a cell is partly crystallised if its cations' strongest Bragg peak is over half a perfect crystal's. Glassy ones have 0.15 to 0.4 of it, and some lie between.", "The hybrid's gaps of these glasses can miss those of real films by about 2 eV either way. Silica's is 9.9 eV against a measured 8.9 (Afanas'ev and Stesmans, 2000)."], "quench_ps": 13.8, "partly_crystallised": false, "density_g_cm3": 5.104, "optical_permittivity_zz": 4.59, "gap_ev": {"r2scan": 3.462, "hse06": 4.684, "dielectric_dependent_pbe0": 5.137, "dielectric_dependent_pbe0_with_vibrations": 4.973}, "cations": {"Hf": {"anions_around": 6.5, "median_bond_angstrom": 2.114}, "Ti": {"anions_around": 5.083, "median_bond_angstrom": 1.892}}, "largest_force_left_ev_angstrom": 0.057, "structure_from_learned_potential": {"lattice_angstrom": [[10.925, 0.0, 0.0], [0.0, 10.925, 0.0], [0.0, 0.0, 10.925]], "sites_fractional": [["Hf", 0.3235, 0.9637, 0.5052], ["Hf", 0.2693, 0.774, 0.7379], ["O", 0.0837, 0.5853, 0.1811], ["O", 0.9302, 0.7095, 0.5065], ["Ti", 0.619, 0.945, 0.5501], ["O", 0.6405, 0.8045, 0.3129], ["O", 0.6101, 0.604, 0.493], ["Ti", 0.6645, 0.796, 0.0557], ["O", 0.2155, 0.865, 0.1019], ["O", 0.4271, 0.174, 0.7657], ["Hf", 0.1845, 0.3013, 0.1189], ["O", 0.6633, 0.0298, 0.4108], ["O", 0.8067, 0.4531, 0.5955], ["Ti", 0.4061, 0.3663, 0.9651], ["Ti", 0.1272, 0.2169, 0.8037], ["Ti", 0.4527, 0.6726, 0.5215], ["O", 0.0257, 0.9392, 0.2143], ["O", 0.5374, 0.7321, 0.9406], ["O", 0.0733, 0.2433, 0.4215], ["O", 0.8363, 0.4844, 0.0408], ["Hf", 0.765, 0.7017, 0.3991], ["O", 0.0922, 0.8306, 0.624], ["O", 0.515, 0.4776, 0.255], ["O", 0.8631, 0.1421, 0.2304], ["O", 0.1691, 0.0061, 0.4022], ["O", 0.9983, 0.1996, 0.6578], ["O", 0.3457, 0.9161, 0.9149], ["O", 0.2919, 0.7744, 0.537], ["Hf", 0.6712, 0.4727, 0.1555], ["O", 0.3234, 0.4294, 0.0944], ["Ti", 0.8044, 0.5279, 0.7476], ["Ti", 0.1992, 0.9784, 0.2395], ["O", 0.8928, 0.9192, 0.7525], ["Ti", 0.4991, 0.5921, 0.8488], ["Ti", 0.6132, 0.1518, 0.0549], ["O", 0.6019, 0.9702, 0.7193], ["O", 0.8447, 0.375, 0.8114], ["O", 0.7591, 0.159, 0.7265], ["O", 0.3563, 0.5725, 0.427], ["Ti", 0.2106, 0.4946, 0.7991], ["Ti", 0.9289, 0.8641, 0.5936], ["O", 0.1974, 0.1196, 0.1548], ["O", 0.6716, 0.3144, 0.3], ["O", 0.1567, 0.3663, 0.7184], ["Ti", 0.7397, 0.1679, 0.3369], ["O", 0.6508, 0.5642, 0.7783], ["O", 0.7573, 0.5295, 0.3218], ["O", 0.1904, 0.0682, 0.8439], ["O", 0.5344, 0.483, 0.9869], ["O", 0.2342, 0.2954, 0.9366], ["Ti", 0.8965, 0.0093, 0.1249], ["O", 0.3842, 0.4516, 0.8132], ["Ti", 0.9997, 0.5449, 0.0498], ["Ti", 0.3595, 0.52, 0.2582], ["O", 0.6935, 0.3053, 0.0619], ["O", 0.313, 0.3204, 0.5301], ["Ti", 0.4483, 0.017, 0.8105], ["O", 0.3739, 0.9543, 0.3096], ["O", 0.1868, 0.6135, 0.6831], ["Ti", 0.1566, 0.9478, 0.9491], ["O", 0.4397, 0.6678, 0.6888], ["O", 0.9416, 0.0008, 0.5065], ["O", 0.464, 0.0873, 0.5257], ["O", 0.0031, 0.2115, 0.9025], ["O", 0.8919, 0.7347, 0.2733], ["O", 0.6059, 0.0904, 0.2077], ["O", 0.9038, 0.6589, 0.7863], ["Hf", 0.1206, 0.6821, 0.5022], ["Ti", 0.8481, 0.2689, 0.6499], ["Ti", 0.0753, 0.1089, 0.517], ["O", 0.9675, 0.7188, 0.0321], ["O", 0.3667, 0.9282, 0.6898], ["O", 0.7897, 0.2495, 0.4862], ["O", 0.6838, 0.6529, 0.1156], ["O", 0.5167, 0.872, 0.124], ["O", 0.989, 0.9618, 0.9806], ["O", 0.4986, 0.8488, 0.4899], ["O", 0.5578, 0.3346, 0.5668], ["O", 0.1411, 0.7628, 0.3394], ["O", 0.7455, 0.8373, 0.5499], ["Ti", 0.0363, 0.7528, 0.211], ["Hf", 0.6773, 0.4202, 0.4585], ["Hf", 0.867, 0.3035, 0.9857], ["Ti", 0.9354, 0.7923, 0.8829], ["O", 0.7735, 0.9113, 0.1378], ["O", 0.0147, 0.3543, 0.0957], ["O", 0.3205, 0.6652, 0.8917], ["O", 0.0941, 0.5046, 0.4757], ["O", 0.7662, 0.8337, 0.9178], ["O", 0.4674, 0.2239, 0.0263], ["Ti", 0.4326, 0.2346, 0.601], ["Hf", 0.3757, 0.7728, 0.039], ["O", 0.3544, 0.6614, 0.1785], ["O", 0.5834, 0.0299, 0.9336], ["Hf", 0.7491, 0.0099, 0.835], ["O", 0.217, 0.0967, 0.6007], ["Ti", 0.1782, 0.37, 0.4453], ["Ti", 0.5461, 0.9361, 0.2819], ["O", 0.235, 0.3829, 0.2867], ["O", 0.0959, 0.5189, 0.9189], ["O", 0.1204, 0.8155, 0.8552], ["O", 0.7943, 0.1161, 0.9892]]}, "structure_after_r2scan": {"lattice_angstrom": [[10.731, -0.073, -0.314], [-0.073, 10.984, 0.021], [-0.314, 0.021, 11.109]], "sites_fractional": [["Hf", 0.3247, 0.956, 0.4991], ["Hf", 0.2679, 0.7824, 0.7394], ["O", 0.0736, 0.5841, 0.1943], ["O", 0.9297, 0.7141, 0.515], ["Ti", 0.6204, 0.9485, 0.549], ["O", 0.6316, 0.8032, 0.3173], ["O", 0.6119, 0.6034, 0.4981], ["Ti", 0.6657, 0.794, 0.0507], ["O", 0.2294, 0.8826, 0.0907], ["O", 0.4361, 0.1699, 0.7547], ["Hf", 0.1876, 0.3028, 0.126], ["O", 0.6602, 0.0278, 0.4041], ["O", 0.7982, 0.4459, 0.594], ["Ti", 0.4052, 0.3644, 0.9721], ["Ti", 0.1243, 0.2255, 0.8133], ["Ti", 0.4533, 0.671, 0.5307], ["O", 0.0312, 0.9319, 0.2028], ["O", 0.535, 0.7295, 0.9403], ["O", 0.074, 0.246, 0.4157], ["O", 0.8322, 0.4859, 0.0443], ["Hf", 0.7606, 0.7009, 0.4049], ["O", 0.1034, 0.8432, 0.6241], ["O", 0.5258, 0.4796, 0.2741], ["O", 0.8672, 0.1334, 0.2372], ["O", 0.1691, 0.009, 0.3932], ["O", 0.0073, 0.202, 0.6509], ["O", 0.3449, 0.9058, 0.8948], ["O", 0.2919, 0.768, 0.5397], ["Hf", 0.6738, 0.4728, 0.1556], ["O", 0.3355, 0.421, 0.1059], ["Ti", 0.7941, 0.5216, 0.7422], ["Ti", 0.2045, 0.9805, 0.2365], ["O", 0.8932, 0.9113, 0.7508], ["Ti", 0.4947, 0.5879, 0.8521], ["Ti", 0.618, 0.1482, 0.0502], ["O", 0.6102, 0.9692, 0.717], ["O", 0.8412, 0.3768, 0.8111], ["O", 0.7706, 0.155, 0.7268], ["O", 0.3585, 0.5754, 0.4243], ["Ti", 0.2029, 0.5112, 0.8087], ["Ti", 0.934, 0.8716, 0.5946], ["O", 0.1994, 0.1261, 0.1636], ["O", 0.6782, 0.3123, 0.2938], ["O", 0.1442, 0.3772, 0.7374], ["Ti", 0.7424, 0.1647, 0.3353], ["O", 0.6407, 0.5496, 0.7824], ["O", 0.7603, 0.5312, 0.3286], ["O", 0.1842, 0.07, 0.8352], ["O", 0.5367, 0.4831, 0.9986], ["O", 0.2337, 0.2901, 0.9493], ["Ti", 0.8973, 0.0124, 0.1235], ["O", 0.3763, 0.4511, 0.8248], ["Ti", 0.9977, 0.5473, 0.0552], ["Ti", 0.3663, 0.5235, 0.2611], ["O", 0.6953, 0.3035, 0.0624], ["O", 0.3012, 0.3318, 0.5455], ["Ti", 0.4555, 0.0144, 0.8031], ["O", 0.3773, 0.9479, 0.3082], ["O", 0.1745, 0.6215, 0.687], ["Ti", 0.1511, 0.9516, 0.9412], ["O", 0.4366, 0.6643, 0.6955], ["O", 0.9455, 0.0053, 0.5043], ["O", 0.4669, 0.0817, 0.519], ["O", 0.9964, 0.2138, 0.9], ["O", 0.883, 0.7418, 0.2818], ["O", 0.6067, 0.0921, 0.2018], ["O", 0.8966, 0.6506, 0.791], ["Hf", 0.1172, 0.6824, 0.5048], ["Ti", 0.8513, 0.2669, 0.6459], ["Ti", 0.0825, 0.1148, 0.5126], ["O", 0.9658, 0.7191, 0.0367], ["O", 0.3716, 0.9274, 0.6815], ["O", 0.7888, 0.2423, 0.4868], ["O", 0.6843, 0.6553, 0.1221], ["O", 0.5191, 0.8725, 0.1157], ["O", 0.9837, 0.965, 0.974], ["O", 0.4993, 0.8423, 0.5005], ["O", 0.5485, 0.3244, 0.5487], ["O", 0.138, 0.7635, 0.345], ["O", 0.7483, 0.8435, 0.5468], ["Ti", 0.0251, 0.7504, 0.2186], ["Hf", 0.6664, 0.4184, 0.4476], ["Hf", 0.8638, 0.3073, 0.9828], ["Ti", 0.9322, 0.7848, 0.8825], ["O", 0.7713, 0.9151, 0.1356], ["O", 0.0152, 0.3539, 0.0948], ["O", 0.3145, 0.6618, 0.8904], ["O", 0.0896, 0.5079, 0.4724], ["O", 0.7664, 0.8316, 0.9167], ["O", 0.4699, 0.2163, 0.0107], ["Ti", 0.4237, 0.2251, 0.5929], ["Hf", 0.373, 0.7735, 0.0344], ["O", 0.3573, 0.6588, 0.1708], ["O", 0.5923, 0.025, 0.9281], ["Hf", 0.7606, 0.0093, 0.8369], ["O", 0.2361, 0.1003, 0.5855], ["Ti", 0.1772, 0.3779, 0.4407], ["Ti", 0.5493, 0.9366, 0.2737], ["O", 0.2395, 0.3885, 0.2893], ["O", 0.0996, 0.5247, 0.9335], ["O", 0.1137, 0.814, 0.8558], ["O", 0.7989, 0.1197, 0.9926]]}, "run_times": ["r²SCAN and HSE06 on the channel's crystal in our DFT code (8 atoms): 26 s on 16 vCPUs (Intel Xeon).", "melt and quench of the insulator on the channel with PET-MAD, 10 runs (215 atoms): 969 to 2,404 s each on 16 vCPUs (AMD EPYC).", "r²SCAN relaxation of the stack in our DFT code, 10 runs (215 atoms): 167 to 380 s each on 16 vCPUs (AMD EPYC, Intel Xeon).", "melt, quench and vibrations of the glass with PET-MAD, on its energy's gradient, 6 runs (102 atoms): 4,078 to 4,319 s each on 4 vCPUs (AMD EPYC).", "r²SCAN relaxation of the glass in our DFT code, 6 runs (102 atoms): 180 to 432 s each on 16 vCPUs (AMD EPYC).", "levels of the glass in our DFT code, once with HSE06 and twice with dielectric-dependent PBE0, 6 runs (102 atoms): 377 to 1,117 s each on 16 vCPUs (AMD EPYC, Intel Xeon)."]}